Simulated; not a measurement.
{"material": "amorphous Al₀.₈Si₀.₂O₀.₃₆N₀.₈₃ on 4H-SiC", "family": "amorphous insulators on GaN and silicon carbide", "design": {"channel": "4H-SiC", "host": "Al", "guest": "Si", "share": 0.2, "nitrogen": 0.7}, "what": "band alignment of amorphous Al₀.₈Si₀.₂O₀.₃₆N₀.₈₃ on 4H-SiC(0001)", "method": "The line-up is the mean of 10 stacks in r²SCAN, and the insulator's edges are the median of 6 vibrating cells in dielectric-dependent PBE0. All were quenched with the learned potential PET-MAD. The channel's edges are HSE06's, with spin–orbit coupling. The code is our DFT code, but for the channel's lattice and spin–orbit shift and the permittivity, which are VASP's. The interfaces are abrupt, with no interlayer. A stack has a gap if r²SCAN gives it over 0.3 eV at its one k-point. The others are averaged in, and the barriers are unsound if they are the majority. VASP is version 6.6.1, in our patched build r9 for the channel, and our patched build r10 for the permittivity. Stacks and cells of the glass are tested by their structures, with limits of our own, and those that fail are left out of the means. A stack fails if no chain of bonds leads through its insulator, if it holds a molecule of N₂, or if it partly crystallised. A cell of the glass fails for either of the last two reasons, and also counts as partly crystallised if neighbouring cations' bond-order vectors q₆ overlap by over 0.5 on average. One with a bond between two anions is also run in r²SCAN on 2×2×2 k-points, and fails unless it has a gap of at least 0.5 eV there. Any that fail several tests are counted under only one. The method's own check against measurements was made without these tests. PET-MAD gives forces in two ways, as the gradient of its energy and by a quicker direct prediction, which needn't agree with it. The glass alone was quenched with the gradient. The stacks, and the glasses in the method's own check against measurements, were quenched with the direct forces. On average, the middles of the stacks' films are 99% as dense as the glass. The optical permittivity is from r²SCAN in VASP.", "check_against_measurements": {"summary": "Barriers for holes were compared with 18 photoemission values from three groups, mostly of simple oxides on GaN. A change of insulator within one group's values was 0.63 eV off, against 1.03 eV for predicting no change, but among the metal oxides alone it was hardly better than predicting no change. Barriers for electrons failed the same check (1.6 eV off, no better than no change), and oxynitrides, the interface's own dipole and the other properties are unchecked.", "properties": {"barrier for holes": {"bar": "missed, with an error in a change of 0.63 eV, where 0.5 was allowed and predicting no change gives 1.03", "least_change_taken_as_resolved": "0.65 eV"}}, "failed": {"barrier for electrons": "an error in a change of 1.63 eV, against a bar of 0.50 and 1.60 for predicting no change"}}, "known_limit": "Against 12 measured cases on GaN and SiC, ten of this method's conduction edges were within about 0.8 eV, as often high as low. MgO's was about 3 eV too low, and that of an oxide of Al and Ti 1.5 eV too high. So a change in the barrier for electrons between insulators was no better than predicting none.", "caveats": ["By our own rule, a cell is partly crystallised if its cations' strongest Bragg peak is over half a perfect crystal's. Glassy ones have 0.15 to 0.4 of it, and some lie between.", "The hybrid's gaps of these glasses can miss those of real films by about 2 eV either way. Silica's is 9.9 eV against a measured 8.9 (Afanas'ev and Stesmans, 2000), and MgO's barriers on GaN are 2.3 eV for holes and 0.1 for electrons, against a measured 1.2 and 2.8 (Supardan and colleagues, 2019)."], "percent_of_stacks_with_a_gap": 100.0, "channel_gap_ev": 3.137, "values": {"electron_barrier_ev": 0.905, "hole_barrier_ev": 0.692, "insulator_gap_ev": 4.733, "density_g_cm3": 3.029, "optical_permittivity": 3.804}, "standard_errors_of_sampling": {"electron_barrier_ev": 0.15, "hole_barrier_ev": 0.158, "insulator_gap_ev": 0.059, "density_g_cm3": 0.03, "optical_permittivity": 0.043}, "tests_of_the_structures": {"stacks": {"calculated": 10, "passed": 10}, "cells_of_the_glass": {"calculated": 6, "passed": 6}}, "definitions": "The barrier for holes is the channel's valence edge less the insulator's, and that for electrons is the insulator's conduction edge less the channel's. By our own rule, the glass's valence edge passes over one filled level for every 20 anions, which in oxides usually puts it 0.2 to 0.7 eV under the highest, and with nitrogen can put it further. Its conduction edge passes over up to as many empty levels that are spread over fewer than ten atoms.", "run_times": ["r²SCAN and HSE06 on the channel's crystal in our DFT code (8 atoms): 8 s on 16 vCPUs (Intel Xeon).", "melt and quench of the insulator on the channel with PET-MAD, 10 runs (308 atoms): 1,050 to 4,921 s each on 16 vCPUs (AMD EPYC, Intel Xeon).", "r²SCAN relaxation of the stack in our DFT code, 10 runs (404 atoms): 134 to 427 s each on 16 vCPUs (AMD EPYC, Intel Xeon).", "melt, quench and vibrations of the glass with PET-MAD, on its energy's gradient, 6 runs (131 atoms): 5,900 to 5,985 s each on 4 vCPUs (AMD EPYC).", "r²SCAN relaxation of the glass in our DFT code, 6 runs (131 atoms): 82 to 400 s each on 16 vCPUs (AMD EPYC, Intel Xeon).", "levels of the glass in our DFT code, once with HSE06 and twice with dielectric-dependent PBE0, 6 runs (131 atoms): 157 to 368 s each on 16 vCPUs (AMD EPYC, Intel Xeon)."]}